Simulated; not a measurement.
{"case": "Ga in place of Ge at the interface of PdGe(001) on Ge(111)", "method": "The results below are calculated by density functional theory, and not measured. Each follows the name of its functional. The learned potential PET-MAD relaxed 255 starting structures. From its lowest and displacements of the best, r²SCAN in our DFT code (PAW, 500 eV, Gaussian smearing of 0.1 eV) relaxed 23 to 0.02 eV/Å on a shifted 3×2 k-mesh, and gave the listed sites' values on 6×4. The slab has a dipole correction. Its two ends are held, at the distance that PET-MAD's relaxation or else the clean cell gave, unless r²SCAN's stress across it was over 0.3 GPa and so reset that. HSE06, also in our DFT code, ran on the whole cell at r²SCAN's structures. Its value is its difference from r²SCAN on 2×1, added to r²SCAN's. Taking that on 2×1 with another shift instead moves the energies and shifts that are given by up to 0.10 eV. For 3 of HSE06's sites our DFT code warned that a state with a gap or unpaired electrons might lie lower, which wasn't pursued. Band edges are the bulk crystal's in the same functional, placed in the cell by the potential at its atoms. A site has spin only where a moment is given. Nothing has spin–orbit coupling.", "check_against_measurements": "This method failed its check against measurements: r²SCAN missed 14 segregation and partition energies at silicides and germanides by 0.46 eV (root mean square), against 0.28 eV for guessing zero, though nearly all of those rest on one study each and about half weren't at equilibrium. Its shifts at the lowest site missed 22 measured changes in the effective barrier, mostly at unknown densities of dopant, by 0.26 eV, against 0.29 eV for guessing no change, and had the right sign for only 11 of the 15 that were 0.1 eV or more. No measurement tested the segregation energy from the semiconductor's interior, which site is lowest, the barriers themselves, or any value in HSE06 or at the lower density.", "numerical_checks": "In 24 cases at contacts, r²SCAN single points in VASP came within 0.08 eV of our DFT code's for one segregation energy each and any shift, and a finer k-mesh moved those by up to 0.04 eV. A longer search found no lower site for that energy but for a form of Se in Si that only a dense sheet can take. A slab thinner by a fifth moved four dopants' energies at one contact by up to 0.07 eV from the semiconductor's interior and 0.13 eV from the metal's.", "limits": "This is one ordered interface at 0 K, with one dopant atom in each cell. It has no steps, dislocations, vacancies, clusters or second phases, which can dominate a real sample, and nothing tests whether so much of the dopant would dissolve.", "interface": "Calculated figures here are r²SCAN's, unless another method is named. PdGe (MnP type, space group Pnma, with a = 5.78, b = 3.56 and c = 6.28 Å before straining) is laid with its (001) face on Ge(111), and its [1 0 0] direction along the semiconductor's [1 −1 0]. The semiconductor has r²SCAN's own lattice, and the contact is strained to fit it, by +4.2% along that direction and −2.3% across it. That leaves it under a mean tension of 1.7 GPa, which a relaxed film lacks. That stress lowers a dopant's energy inside the contact by about 0.05 eV for each 5 Å³ that it adds, and does the opposite for one that shrinks the crystal. This orientation was picked because it fits a small cell, and needn't be the one in which a real film grows. The Ge ends in a plane of 6 Ge. The next plane has 6 Ge, and the one over it 4 Pd. At the interface, 2 Ge lie off the contact's own sites, and are counted with it. The bonds from the semiconductor to the contact, up to 1.2 times the sum of the covalent radii, are 6 Ge–Ge of 2.43 to 2.52 Å. The slab has 30 Å of the semiconductor under 15 Å of the contact. The contact's far face is held on the strained crystal's sites, and is bare. Hydrogen closes every bond of the semiconductor's far face. The learned potential PET-MAD searched over where each crystal ends and how the two lie, with single atoms of Pd and Ge added or removed, and r²SCAN relaxed 10 of its lowest structures. The lowest of those was taken. Short anneals with that potential then found no lower arrangement of the same atoms. The search may have missed a lower structure, and kept only abrupt ones, so any mixing or further reaction of the two crystals is left out. The structure wasn't compared with a measured one.", "definitions": "The segregation energy is that of the cell with Ga on the lowest site found at the interface, less that with it on the lowest found in one side's interior, both in place of Ge. It is negative where the dopant prefers the interface, which reaches from about 4.8 Å under the boundary to 4.1 Å over it. The boundary is the height at which Ge, below, meets PdGe. The energies in sites count from that lowest site at the interface. Every cell is neutral and has one dopant, so in an interior too the dopants form a sheet. Its carriers can pass to the other side, 1 to 2 nm away, so that reference isn't a bulk crystal's at a set Fermi level. The shift is the doped cell's barrier for electrons less the clean cell's, from the electrostatic potential at the deep atoms of each side, so that it includes any band bending in the first 1 to 2 nm. The barrier for holes changes by as much the other way. A barrier lies between the Fermi level and a band edge of bulk Ge, and is negative where the Fermi level is in that band. Ga was also tried in place of Pd or as an interstitial, with DFT only where the potential put that near the lowest. Sites that replace different atoms are compared at the chemical potentials that the crystals Ge and PdGe set.", "warnings": ["HSE06 had a coarse k-mesh here, on which other contacts' shifts were up to about 0.1 eV off.", "There is no value at a lower density, so how far the results are from a lone dopant's is untested.", "Some of these results are doubtful; see the notes after them."], "dopant_density_in_1e14_per_cm2": 1.2, "segregation_energy_eV": {"from the interior of Ge": {"r2SCAN": -0.77, "HSE06": -0.98}, "from the interior of PdGe": {"r2SCAN": -0.13, "HSE06": -0.15}}, "electron_barrier_shift_eV": {"r2SCAN": -0.01, "HSE06": -0.02}, "lowest_site_at_the_interface": {"relaxed_in": "r2SCAN", "place": "the fourth atomic layer of PdGe", "sort": "in place of Ge", "height_over_the_boundary_A": 3.8, "neighbours": "6 Pd at 2.45 to 2.66 Å and 1 Ge at 2.73 Å", "replaces_atom": 130}, "partition_energy_eV": {"inside PdGe less inside Ge": {"r2SCAN": -0.64, "HSE06": -0.84}}, "barriers_eV": {"r2SCAN": {"clean": {"for electrons": 0.23, "for holes": 0.12}, "doped": {"for electrons": 0.22, "for holes": 0.13}}, "HSE06": {"clean": {"for electrons": 0.46, "for holes": 0.29}, "doped": {"for electrons": 0.44, "for holes": 0.31}}}, "sites": [{"relaxed_in": "r2SCAN", "place": "the interior of Ge", "sort": "in place of Ge", "height_over_the_boundary_A": -15.1, "neighbours": "4 Ge at 2.43 to 2.44 Å", "replaces_atom": 47, "counts_as_the_interface": false, "energy_eV": {"r2SCAN": 0.77, "HSE06": 0.98}, "raises_the_upper_ends_levels_against_the_lowers_by_eV": {"r2SCAN": -0.28}}, {"relaxed_in": "r2SCAN", "place": "the sixth atomic layer of Ge", "sort": "in place of Ge", "height_over_the_boundary_A": -8.6, "neighbours": "4 Ge at 2.43 to 2.44 Å", "replaces_atom": 51, "counts_as_the_interface": false, "energy_eV": {"r2SCAN": 0.72}, "raises_the_upper_ends_levels_against_the_lowers_by_eV": {"r2SCAN": -0.21}}, {"relaxed_in": "r2SCAN", "place": "the third atomic layer of Ge", "sort": "in place of Ge", "height_over_the_boundary_A": -4.4, "neighbours": "4 Ge at 2.43 to 2.50 Å", "replaces_atom": 116, "counts_as_the_interface": true, "energy_eV": {"r2SCAN": 0.59, "HSE06": 0.7}, "electron_barrier_shift_eV": {"r2SCAN": 0.17, "HSE06": 0.26}}, {"relaxed_in": "r2SCAN", "place": "the first atomic layer of Ge", "sort": "in place of Ge", "height_over_the_boundary_A": -1.1, "neighbours": "4 Ge at 2.43 to 2.56 Å", "replaces_atom": 110, "counts_as_the_interface": true, "energy_eV": {"r2SCAN": 0.45}, "electron_barrier_shift_eV": {"r2SCAN": 0.11}}, {"relaxed_in": "r2SCAN", "place": "the first atomic layer of PdGe", "sort": "in place of Ge", "height_over_the_boundary_A": 1.1, "neighbours": "3 Ge at 2.41 to 2.74 Å and 4 Pd at 2.61 to 2.65 Å", "replaces_atom": 142, "counts_as_the_interface": true, "energy_eV": {"r2SCAN": 0.16}, "electron_barrier_shift_eV": {"r2SCAN": 0.03}}, {"relaxed_in": "r2SCAN", "place": "the first atomic layer of PdGe", "sort": "in place of Ge", "height_over_the_boundary_A": 1.4, "neighbours": "2 Ge at 2.54 to 2.82 Å and 4 Pd at 2.55 to 2.62 Å", "replaces_atom": 135, "counts_as_the_interface": true, "energy_eV": {"r2SCAN": 0.08, "HSE06": 0.06}, "electron_barrier_shift_eV": {"r2SCAN": 0.01, "HSE06": 0.0}}, {"relaxed_in": "r2SCAN", "place": "the fourth atomic layer of PdGe", "sort": "in place of Ge", "height_over_the_boundary_A": 3.2, "neighbours": "6 Pd at 2.59 to 2.88 Å", "replaces_atom": 136, "counts_as_the_interface": true, "energy_eV": {"r2SCAN": 0.11}, "electron_barrier_shift_eV": {"r2SCAN": 0.01}}, {"relaxed_in": "r2SCAN", "place": "the fourth atomic layer of PdGe", "sort": "in place of Ge", "height_over_the_boundary_A": 3.8, "neighbours": "6 Pd at 2.45 to 2.66 Å and 1 Ge at 2.73 Å", "replaces_atom": 130, "counts_as_the_interface": true, "energy_eV": {"r2SCAN": 0.0, "HSE06": 0.0}, "electron_barrier_shift_eV": {"r2SCAN": -0.01, "HSE06": -0.02}}, {"relaxed_in": "r2SCAN", "place": "the interior of PdGe", "sort": "in place of Ge", "height_over_the_boundary_A": 7.6, "neighbours": "6 Pd at 2.51 to 2.76 Å", "replaces_atom": 156, "counts_as_the_interface": false, "energy_eV": {"r2SCAN": 0.13, "HSE06": 0.15}}, {"relaxed_in": "r2SCAN", "place": "the interior of PdGe", "sort": "in place of Ge", "height_over_the_boundary_A": 7.6, "neighbours": "6 Pd at 2.56 to 2.62 Å", "replaces_atom": 170, "counts_as_the_interface": false, "energy_eV": {"r2SCAN": 0.15}}], "change_in_an_electrons_potential_energy": {"about": "In r²SCAN, with the dopant on that lowest site: the median over the other atoms in slices of 4 Å, against the deep atoms of Ge.", "height_over_the_boundary_A": [-30, -26, -21, -18, -15, -10, -6, -2, 2, 6, 10, 14], "eV": [0.0, 0.0, 0.0, 0.0, 0.0, 0.0, -0.01, -0.01, 0.01, 0.01, 0.01, 0.01]}, "structures": {"about": "Cartesian positions in Å, both relaxed in r²SCAN. The doped one has the lowest site at the interface, and began from PET-MAD's relaxed structure. Atoms count from 1.", "cell": [[0.0, 6.9508, 0.0], [-12.0391, 0.0, 0.0], [0.0, 0.0, 61.9986]], "boundary_z": 39.52, "held_atoms": [1, 2, 7, 8, 13, 14, 19, 20, 25, 26, 31, 32, 37, 38, 39, 40, 41, 42, 160, 161, 163, 166, 174, 175, 177, 180, 188, 189, 191, 194, 202, 203, 205, 208], "clean": ["Ge -2.014 3.483 8.041", "Ge -0.007 4.641 8.821", "Ge -0.005 4.642 11.269", "Ge -10.038 5.800 12.089", "Ge -10.036 5.800 14.545", "Ge -8.030 0.006 15.365", "Ge -4.020 0.008 8.041", "Ge -2.014 1.166 8.821", "Ge -2.012 1.167 11.270", "Ge -0.005 2.324 12.089", "Ge -0.004 2.324 14.545", "Ge -10.036 3.482 15.365", "Ge -10.040 3.483 8.041", "Ge -8.033 4.641 8.821", "Ge -8.031 4.642 11.269", "Ge -6.025 5.800 12.089", "Ge -6.023 5.800 14.545", "Ge -4.017 0.006 15.365", "Ge -0.007 0.008 8.041", "Ge -10.040 1.166 8.821", "Ge -10.038 1.167 11.269", "Ge -8.031 2.324 12.089", "Ge -8.030 2.324 14.545", "Ge -6.023 3.482 15.365", "Ge -6.027 3.483 8.041", "Ge -4.020 4.642 8.821", "Ge -4.018 4.642 11.269", "Ge -2.012 5.800 12.089", "Ge -2.010 5.800 14.545", "Ge -0.004 0.006 15.365", "Ge -8.033 0.007 8.041", "Ge -6.027 1.166 8.821", "Ge -6.025 1.167 11.269", "Ge -4.018 2.324 12.089", "Ge -4.017 2.324 14.545", "Ge -2.010 3.482 15.365", "H -2.014 3.483 6.500", "H -4.020 0.008 6.500", "H -10.039 3.483 6.500", "H -0.007 0.008 6.500", "H -6.027 3.483 6.500", "H -8.033 0.007 6.500", "Ge -8.028 0.006 17.822", "Ge -6.021 1.164 18.643", "Ge -6.020 1.164 21.101", "Ge -4.014 2.322 21.922", "Ge -4.012 2.322 24.380", "Ge -2.004 3.479 25.197", "Ge -2.002 3.479 27.654", "Ge 0.004 4.634 28.481", "Ge 0.005 4.631 30.941", "Ge -10.038 5.798 31.770", "Ge -10.035 3.482 17.822", "Ge -8.028 4.639 18.643", "Ge -8.027 4.640 21.101", "Ge -6.019 5.796 21.921", "Ge -6.018 5.796 24.379", "Ge -4.011 0.004 25.200", "Ge -4.010 0.004 27.658", "Ge -2.006 1.165 28.481", "Ge -2.007 1.168 30.941", "Ge 0.013 2.306 31.756", "Ge -4.015 0.006 17.822", "Ge -2.009 1.164 18.643", "Ge -2.007 1.164 21.101", "Ge 0.000 2.321 21.921", "Ge 0.002 2.321 24.379", "Ge -10.031 3.479 25.200", "Ge -10.029 3.479 27.658", "Ge -8.026 4.641 28.481", "Ge -8.027 4.643 30.941", "Ge -6.006 5.782 31.756", "Ge -6.022 3.482 17.823", "Ge -4.015 4.639 18.642", "Ge -4.013 4.639 21.100", "Ge -2.007 5.797 21.920", "Ge -2.005 5.797 24.378", "Ge 0.000 0.003 25.202", "Ge 0.001 0.003 27.662", "Ge -10.027 1.159 28.473", "Ge -10.024 1.157 30.930", "Ge -8.020 2.324 31.745", "Ge -0.002 0.006 17.823", "Ge -10.034 1.164 18.642", "Ge -10.033 1.164 21.100", "Ge -8.026 2.322 21.920", "Ge -8.025 2.322 24.378", "Ge -6.019 3.479 25.202", "Ge -6.019 3.478 27.662", "Ge -4.008 4.635 28.473", "Ge -4.005 4.633 30.930", "Ge -2.001 5.800 31.745", "Ge -2.008 3.482 17.822", "Ge -0.002 4.639 18.643", "Ge 0.000 4.639 21.101", "Ge -10.033 5.797 21.922", "Ge -10.032 5.797 24.380", "Ge -8.024 0.004 25.197", "Ge -8.021 0.004 27.654", "Ge -6.016 1.159 28.481", "Ge -6.014 1.156 30.941", "Ge -4.019 2.323 31.770", "Ge -10.044 5.800 34.237", "Ge -8.002 0.001 34.972", "Ge -7.972 0.006 37.406", "Ge -6.016 1.117 38.404", "Ge -12.019 2.297 34.216", "Ge -10.020 3.476 35.035", "Ge -10.028 3.510 37.502", "Ge -8.069 4.721 38.389", "Ge -5.999 5.772 34.216", "Ge -4.001 0.001 35.035", "Ge -4.008 0.034 37.502", "Ge -2.049 1.245 38.389", "Ge -8.020 2.326 34.199", "Ge -6.042 3.467 35.100", "Ge -6.059 3.470 37.604", "Ge -3.971 4.622 38.174", "Ge -2.001 5.801 34.199", "Ge -0.023 -0.009 35.100", "Ge -0.039 -0.006 37.604", "Ge -9.991 1.147 38.174", "Ge -4.024 2.325 34.237", "Ge -1.983 3.477 34.972", "Ge -1.953 3.481 37.406", "Ge 0.004 4.593 38.404", "Pd -9.516 3.121 41.665", "Pd -7.870 0.491 42.195", "Ge -11.780 4.125 40.841", "Ge -10.158 1.315 43.276", "Pd -0.222 4.978 44.608", "Ge -9.840 4.219 43.993", "Pd -6.009 5.166 41.631", "Pd -4.597 2.411 42.196", "Ge -8.404 5.219 40.841", "Ge -7.149 3.073 42.799", "Pd -9.184 6.589 44.766", "Ge -6.809 5.960 43.988", "Pd 0.010 1.691 41.631", "Pd -10.616 5.886 42.196", "Ge -2.385 1.743 40.841", "Ge -9.845 0.797 40.574", "Ge -1.129 6.548 42.799", "Pd -3.165 3.113 44.766", "Ge -0.790 2.484 43.988", "Pd -3.496 6.597 41.665", "Pd -1.851 3.966 42.195", "Ge -5.760 0.649 40.841", "Ge -3.826 4.272 40.574", "Ge -4.138 4.790 43.276", "Pd -6.241 1.503 44.608", "Ge -3.820 0.743 43.993", "Pd -9.246 3.227 47.820", "Pd -7.772 0.627 48.549", "Pd -10.771 2.369 45.487", "Ge -11.709 4.006 47.106", "Ge -8.276 1.598 46.153", "Ge -10.190 1.365 49.270", "Pd -0.208 4.934 50.957", "Pd -9.267 3.209 54.044", "Pd -7.762 0.603 54.763", "Pd -10.760 2.326 51.637", "Ge -11.702 3.952 53.309", "Ge -9.830 4.197 50.207", "Ge -8.318 1.592 52.444", "Ge -10.197 1.346 55.499", "Pd -6.258 4.959 47.825", "Pd -4.731 2.373 48.552", "Pd -7.732 4.061 45.392", "Ge -8.663 5.679 47.114", "Ge -5.317 3.310 46.161", "Ge -7.171 3.092 49.279", "Pd -9.252 6.681 50.957", "Pd -6.257 4.947 54.044", "Pd -4.752 2.340 54.763", "Pd -7.749 4.072 51.629", "Ge -8.692 5.690 53.309", "Ge -6.825 5.946 50.207", "Ge -5.311 3.329 52.445", "Ge -7.188 3.083 55.499", "Pd -0.239 1.483 47.824", "Pd -10.751 5.848 48.552", "Pd -1.713 0.586 45.392", "Ge -2.644 2.203 47.114", "Ge -11.337 6.785 46.161", "Ge -1.151 6.567 49.279", "Pd -3.232 3.205 50.957", "Pd -0.237 1.471 54.044", "Pd -10.772 5.816 54.763", "Pd -1.729 0.596 51.629", "Ge -2.673 2.215 53.309", "Ge -0.805 2.470 50.207", "Ge -11.331 6.804 52.445", "Ge -1.168 6.559 55.499", "Pd -3.227 6.702 47.820", "Pd -1.753 4.102 48.549", "Pd -4.751 5.844 45.487", "Ge -5.689 0.531 47.106", "Ge -2.257 5.074 46.153", "Ge -4.170 4.841 49.270", "Pd -6.227 1.458 50.957", "Pd -3.247 6.685 54.044", "Pd -1.742 4.078 54.763", "Pd -4.740 5.801 51.637", "Ge -5.683 0.477 53.309", "Ge -3.811 0.721 50.207", "Ge -2.298 5.068 52.444", "Ge -4.178 4.821 55.499"], "doped": ["Ge -2.014 3.483 8.074", "Ge -0.007 4.641 8.854", "Ge -0.007 4.642 11.302", "Ge -10.039 5.799 12.122", "Ge -10.039 5.799 14.578", "Ge -8.033 0.006 15.398", "Ge -4.020 0.008 8.074", "Ge -2.014 1.166 8.854", "Ge -2.014 1.167 11.302", "Ge -0.007 2.324 12.122", "Ge -0.007 2.324 14.578", "Ge -10.039 3.481 15.398", "Ge -10.040 3.483 8.074", "Ge -8.033 4.641 8.854", "Ge -8.033 4.642 11.302", "Ge -6.026 5.799 12.122", "Ge -6.026 5.799 14.578", "Ge -4.020 0.006 15.398", "Ge -0.007 0.008 8.074", "Ge -10.040 1.166 8.854", "Ge -10.040 1.167 11.302", "Ge -8.033 2.324 12.122", "Ge -8.033 2.324 14.578", "Ge -6.026 3.481 15.398", "Ge -6.027 3.483 8.074", "Ge -4.020 4.642 8.854", "Ge -4.020 4.642 11.302", "Ge -2.013 5.799 12.122", "Ge -2.013 5.799 14.578", "Ge -0.007 0.006 15.398", "Ge -8.033 0.007 8.074", "Ge -6.027 1.166 8.854", "Ge -6.027 1.167 11.302", "Ge -4.020 2.324 12.122", "Ge -4.020 2.324 14.578", "Ge -2.013 3.481 15.398", "H -2.014 3.483 6.533", "H -4.020 0.008 6.533", "H -10.039 3.483 6.533", "H -0.007 0.008 6.533", "H -6.027 3.483 6.533", "H -8.033 0.007 6.533", "Ge -8.033 0.006 17.856", "Ge -6.026 1.163 18.677", "Ge -6.026 1.163 21.135", "Ge -4.020 2.321 21.956", "Ge -4.020 2.322 24.415", "Ge -2.011 3.479 25.231", "Ge -2.010 3.479 27.688", "Ge -0.004 4.634 28.515", "Ge -0.003 4.631 30.975", "Ge -10.048 5.797 31.807", "Ge -10.039 3.482 17.856", "Ge -8.033 4.639 18.677", "Ge -8.033 4.639 21.135", "Ge -6.025 5.796 21.955", "Ge -6.025 5.796 24.413", "Ge -4.019 0.003 25.234", "Ge -4.018 0.003 27.692", "Ge -2.015 1.165 28.515", "Ge -2.017 1.168 30.975", "Ge 0.004 2.306 31.790", "Ge -4.019 0.006 17.856", "Ge -2.013 1.164 18.677", "Ge -2.013 1.164 21.135", "Ge -0.006 2.321 21.955", "Ge -0.005 2.321 24.413", "Ge -10.038 3.479 25.234", "Ge -10.037 3.478 27.692", "Ge -8.034 4.640 28.517", "Ge -8.036 4.642 30.977", "Ge -6.016 5.782 31.793", "Ge -6.026 3.482 17.856", "Ge -4.019 4.639 18.676", "Ge -4.019 4.639 21.134", "Ge -2.013 5.797 21.955", "Ge -2.012 5.797 24.413", "Ge -0.007 0.003 25.237", "Ge -0.008 0.003 27.697", "Ge -10.036 1.158 28.508", "Ge -10.034 1.156 30.964", "Ge -8.030 2.322 31.781", "Ge -0.007 0.006 17.856", "Ge -10.039 1.163 18.676", "Ge -10.039 1.164 21.134", "Ge -8.032 2.321 21.955", "Ge -8.032 2.321 24.413", "Ge -6.027 3.478 25.237", "Ge -6.027 3.478 27.697", "Ge -4.016 4.635 28.508", "Ge -4.015 4.633 30.965", "Ge -2.009 5.800 31.778", "Ge -2.013 3.482 17.856", "Ge -0.006 4.639 18.677", "Ge -0.006 4.639 21.135", "Ge -10.039 5.797 21.956", "Ge -10.039 5.797 24.414", "Ge -8.031 0.003 25.231", "Ge -8.030 0.003 27.688", "Ge -6.025 1.158 28.515", "Ge -6.025 1.155 30.974", "Ge -4.030 2.323 31.803", "Ge -10.053 5.799 34.274", "Ge -8.013 -0.001 35.014", "Ge -7.988 0.001 37.450", "Ge -6.025 1.114 38.434", "Ge -12.029 2.297 34.248", "Ge -10.030 3.474 35.072", "Ge -10.049 3.502 37.540", "Ge -8.095 4.713 38.436", "Ge -6.009 5.773 34.253", "Ge -4.008 0.002 35.067", "Ge -4.017 0.033 37.533", "Ge -2.058 1.246 38.423", "Ge -8.031 2.323 34.236", "Ge -6.056 3.468 35.137", "Ge -6.079 3.468 37.643", "Ge -3.988 4.619 38.200", "Ge -2.008 5.803 34.231", "Ge -0.032 -0.006 35.135", "Ge -0.049 -0.007 37.639", "Ge -10.003 1.141 38.232", "Ge -4.038 2.326 34.269", "Ge -1.995 3.476 34.999", "Ge -1.971 3.478 37.430", "Ge -0.019 4.590 38.429", "Pd -9.517 3.112 41.631", "Pd -7.861 0.511 42.228", "Ge -11.795 4.121 40.861", "Ga -10.173 1.292 43.296", "Pd -0.231 4.990 44.616", "Ge -9.839 4.198 43.987", "Pd -6.014 5.145 41.651", "Pd -4.621 2.407 42.222", "Ge -8.417 5.264 40.891", "Ge -7.171 3.059 42.804", "Pd -9.188 6.557 44.778", "Ge -6.823 5.956 44.006", "Pd -0.008 1.681 41.604", "Pd -10.618 5.853 42.215", "Ge -2.429 1.760 40.875", "Ge -9.851 0.778 40.634", "Ge -1.123 6.548 42.801", "Pd -3.158 3.105 44.773", "Ge -0.779 2.470 43.982", "Pd -3.501 6.586 41.684", "Pd -1.850 3.959 42.220", "Ge -5.766 0.637 40.863", "Ge -3.825 4.259 40.597", "Ge -4.143 4.783 43.294", "Pd -6.256 1.498 44.618", "Ge -3.831 0.739 44.011", "Pd -9.256 3.216 47.814", "Pd -7.779 0.621 48.552", "Pd -10.779 2.377 45.473", "Ge -11.713 4.012 47.106", "Ge -8.301 1.581 46.145", "Ge -10.194 1.362 49.272", "Pd -0.215 4.932 50.959", "Pd -9.267 3.209 54.044", "Pd -7.762 0.603 54.763", "Pd -10.762 2.327 51.634", "Ge -11.702 3.952 53.309", "Ge -9.835 4.196 50.205", "Ge -8.321 1.591 52.443", "Ge -10.197 1.346 55.499", "Pd -6.262 4.947 47.828", "Pd -4.735 2.369 48.555", "Pd -7.733 4.042 45.397", "Ge -8.665 5.666 47.120", "Ge -5.319 3.300 46.165", "Ge -7.179 3.084 49.277", "Pd -9.251 6.677 50.960", "Pd -6.257 4.947 54.044", "Pd -4.752 2.340 54.763", "Pd -7.753 4.068 51.629", "Ge -8.692 5.690 53.309", "Ge -6.826 5.941 50.208", "Ge -5.312 3.325 52.443", "Ge -7.187 3.083 55.499", "Pd -0.237 1.486 47.815", "Pd -10.754 5.848 48.556", "Pd -1.718 0.580 45.395", "Ge -2.646 2.198 47.120", "Ge -11.332 6.792 46.154", "Ge -1.151 6.568 49.277", "Pd -3.232 3.201 50.955", "Pd -0.237 1.471 54.044", "Pd -10.772 5.816 54.763", "Pd -1.731 0.596 51.628", "Ge -2.673 2.215 53.309", "Ge -0.805 2.468 50.205", "Ge -11.331 6.801 52.445", "Ge -1.168 6.559 55.499", "Pd -3.230 6.699 47.823", "Pd -1.756 4.101 48.551", "Pd -4.757 5.837 45.497", "Ge -5.698 0.526 47.111", "Ge -2.259 5.070 46.159", "Ge -4.174 4.838 49.274", "Pd -6.232 1.454 50.958", "Pd -3.247 6.685 54.044", "Pd -1.742 4.078 54.763", "Pd -4.742 5.798 51.639", "Ge -5.683 0.477 53.309", "Ge -3.815 0.719 50.210", "Ge -2.301 5.066 52.444", "Ge -4.178 4.821 55.499"]}, "notes_on_the_results": {"warnings": ["On some of the other sites r²SCAN's Fermi level reaches a band edge, which limits their shifts."]}, "run_times": ["r²SCAN relaxation in our DFT code (208 atoms): 1,014 s on 16 vCPUs (AMD EPYC).", "search of the dopant's sites with the learned potential PET-MAD (208 atoms): 1,574 s on 16 vCPUs (AMD EPYC).", "r²SCAN relaxation in our DFT code, 23 runs (208 to 209 atoms): 432 to 902 s each on 32 vCPUs (AMD EPYC).", "r²SCAN single point in our DFT code, 13 runs (2 to 208 atoms): 5 to 240 s each on 16 vCPUs (AMD EPYC).", "r²SCAN single point in our DFT code, 14 runs (208 atoms): 459 to 1,184 s each on 32 vCPUs (AMD EPYC).", "HSE06 single point in our DFT code, 12 runs (208 atoms): 276 to 494 s each on 32 vCPUs (AMD EPYC).", "r²SCAN band edges of a bulk crystal in our DFT code, 2 runs (2 atoms): 6 to 7 s each on 16 vCPUs (AMD EPYC).", "HSE06 band edges of a bulk crystal in our DFT code (2 atoms): 9 s on 16 vCPUs (AMD EPYC)."]}